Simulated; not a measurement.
{"formula": "TiPd5Zn4", "space_group": "P4/mmm", "property": "a calculation that gave no result", "of": {"calculation": "magnetocrystalline anisotropy", "settings": {"functional": "r2SCAN", "self-consistent": false}}, "method": {"name": "magnetocrystalline anisotropy, for the crystal as relaxed in r²SCAN", "program": "dft"}, "notes": ["The remaining notes are on the crystal's structure and ground state.", "r²SCAN can give a metal moments that are too large, or that the real one lacks, and can choose the wrong order."], "caution": "The crystal's structure or ground state is in some doubt; see the notes after the results.", "structure": {"cell": {"a": 2.88, "c": 17.155}, "sites": [["Ti", "1a", 0, 0, 0], ["Pd", "1d", 0.5, 0.5, 0.5], ["Pd", "2h", 0.5, 0.5, 0.1086], ["Pd", "2h", 0.5, 0.5, 0.3046], ["Zn", "2g", 0, 0, 0.2072], ["Zn", "2g", 0, 0, 0.4024]], "relaxed_in": "r²SCAN", "starting_structure": "a calculated one from the Alexandria database"}, "ground_state": {"method": "r²SCAN", "program": "dft", "energy_above_hull_meV_per_atom": 17, "magnetic_order": "antiferromagnetic", "kind_of_order_is_decided_in_this_method": false}, "notes_on_the_results": {"notes": ["The anisotropy is not settled, since the spins' response to spin–orbit coupling could not be solved.", "The remaining notes are on the crystal's structure and ground state.", "The magnetic order is undecided, since the lowest states are too close to rank with confidence."]}, "run_times": {"this_calculation": ["r²SCAN single point with force-theorem magnetic anisotropy, stopped by an error (20 atoms, 162 k-points, spin-polarised): 82 s on 16 vCPUs (AMD EPYC)."]}}